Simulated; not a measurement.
{"film": "amorphous Nb₂O₅", "guest": "Ag", "charge": "+1", "method": "Plane-wave PAW DFT in our DFT code, at Γ, in fixed periodic cells with one added atom of the guest. Many starts were proposed by a learned potential, and r²SCAN found every structure here, with a cutoff of 330 eV, coarse grids and a held total spin. Energies are single points at those structures, with a free spin and the program's search for lower electronic states, in r²SCAN, r²SCAN+rVV10 and PBEsol at 570 eV, and in HSE06 and DD-PBE0 at 510 eV. (The cutoffs are smooth, and the program's warnings quote their upper ends, 10% higher.) Another method may prefer another site, spin or path than r²SCAN's. DD-PBE0 is PBE0 with 1/ε∞ of exact exchange, here 0.21. A full shell with a wide gap was tested for a magnetic state only in r²SCAN. There is no spin–orbit coupling, and no thermal or zero-point term. A cell's highest filled and lowest empty Kohn–Sham levels are given where they lie at the guest, shifted for its images, which can put them outside the gap.", "cells": "The film is modelled by 6 periodic cells, with no surface, which were chosen from 8 for a low energy and a wide gap. First the learned potential PET-MAD-S 1.6 quenched them from the melt at a median rate of about 60 K/ps, with springs to keep hot anions from pairing. r²SCAN, in an earlier build of our DFT code, then aged each by keeping whichever of over 100 local disturbances lowered it, and r²SCAN+rVV10 relaxed it to zero stress. This record uses 2 of them.", "check_against_measurements": "This film and charge haven't been checked. In the method's main check, which it missed, singly charged ions' barriers in SiO₂ and As₂Se₃ were about a quarter too low. Six looser comparisons were from 56% too low to 31% too high, and four disputed or doubtful measurements were missed by factors of 2 to 9.", "known_errors": "Cells' barriers scatter by a median 21% of their mean. A missed chain leaves a barrier too high, and a missed site too low. Searched twice as hard from another seed, 11 barriers under 2.8 eV moved by a mean of 7% (37% at worst). Higher ones are usually too high: 11 moved by a mean of 12% (39% at worst), mostly downwards. The RPA, at r²SCAN's structures, differed from 113 full shells' barriers by a mean of 4%, and VASP's r²SCAN from 14 barriers by 1%. In cells four times as large, 9 barriers at charge +1 moved by a mean of 1.4%, and 3 other saddles weren't found again. Real films have rarer and deeper traps, and other defects, than a few small cells do.", "film_alone": {"atoms_in_a_cell": {"Nb": 30, "O": 75}, "density_g_per_cm3": 4.68, "r²SCAN_permittivity_at_Γ_as_a_median_of_three_cells": {"static": 28.26, "optical": 4.8}, "gap_at_Γ_eV": {"r²SCAN": 3.12, "r²SCAN+rVV10": 3.12, "PBEsol": 2.72, "HSE06": 4.12, "DD-PBE0": 4.53}}, "definitions": "A cell's barrier is the highest top on the lowest chain of hops found that takes the guest from its lowest site to a site at least 10 Å away, and counts from the lowest site. The search, in r²SCAN, pulled the guest from the low sites in many directions, ran elastic bands between some of them, converged the saddles that mattered, and relaxed to both sides of each. The other methods were run only at the first site and r²SCAN's one or two highest tops, so they can miss their own highest. It's that atom's own barrier, with no field and no other defect. The charge is the whole cell's, and the barrier has no correction for its images. The film's strain energy is that of its atoms as they stand, with the guest taken away, over the untouched film. Its lasting change compares the last site with the first, each emptied and relaxed. Two of the film's atoms count as bonded up to 0.33 Å over their covalent radii's sum, unless both are Si, Ge, B or P and they share two or more N, O or C neighbours. A bond is listed as broken or made only if their distance also changes by over 0.5 Å, and a metal's contacts with metals, Si or Ge aren't listed.", "this_charge's_mean_energy_over_the_stablest_at_mid-gap_eV": {"r²SCAN": 0.0, "HSE06": 0.0}, "mean_barrier_eV": {"r²SCAN": 1.35, "r²SCAN+rVV10": 1.34, "PBEsol": 1.08, "HSE06": 1.39, "DD-PBE0": 1.38}, "methods_spread_percent_of_r²SCAN's": 23, "methods_agree_on_the_cells'_order": true, "rates": {"about": "log₁₀ of the rate a second of such a move, from each method's mean barrier, with an assumed prefactor of 10¹³ a second, no field, and the film and the charge unchanged. An error of 0.2 eV is 1.5 powers of ten at 400 °C.", "100 °C": {"r²SCAN": -5.2, "r²SCAN+rVV10": -5.1, "PBEsol": -1.6, "HSE06": -5.8, "DD-PBE0": -5.6, "r²SCAN's_slowest_and_fastest_cells": [-7.4, -3.2]}, "400 °C": {"r²SCAN": 2.9, "r²SCAN+rVV10": 3.0, "PBEsol": 4.9, "HSE06": 2.6, "DD-PBE0": 2.7, "r²SCAN's_slowest_and_fastest_cells": [1.7, 4.0]}}, "by_cell": {"cell 1": {"search": "197 pulls and 5 bands met 51 sites and 14 converged saddles, in 5,403 force calls, of which the last 3,908 gained little or nothing.", "barrier_eV": {"r²SCAN": 1.51, "r²SCAN+rVV10": 1.5, "PBEsol": 1.14, "HSE06": 1.52, "DD-PBE0": 1.51, "RPA on r²SCAN's orbitals, at Γ only, with a screening cutoff of 400 eV": 1.44}, "r²SCAN": {"lowest_site": {"film's_bonds_changed": {"broken": {"Nb–O": 1}}, "neighbours_Å": "O 2.28, O 2.31, O 2.35, O 2.45, O 2.71", "guest's_Bader_charge_e": 0.77, "cell's_moment_μB": 0, "highest_filled_level": {"over_the_film's_valence_edge_eV": 0.92, "share_on_the_guest": 0.58}, "film's_strain_energy_eV": 0.37, "atoms_within_3.6_Å_of_the_guest_xyz": "O 0.48 1.97 -1.04; O 1.13 -0.57 -1.94; O -0.80 0.67 2.10; O -1.64 -1.58 0.89; O 1.60 -1.24 1.80; O -0.85 -2.50 -1.68; O 2.37 1.82 1.17; O 2.89 -1.57 -0.09; Nb -2.42 -0.46 2.18; Nb 3.10 -0.06 1.18; O -3.12 0.97 0.72; O 0.41 -3.36 0.47; O 3.38 0.74 -0.65; Nb 2.44 2.52 -0.80"}, "highest_top": {"distance_from_the_lowest_site_Å": 4.9, "film's_bonds_changed_since_then": {"made": {"Nb–O": 1}}, "neighbours_Å": "O 2.13, O 2.26, O 2.32, O 2.60, O 2.65", "guest's_Bader_charge_e": 0.68, "cell's_moment_μB": 0, "highest_filled_level": {"over_the_film's_valence_edge_eV": 0.31, "share_on_the_guest": 0.37}, "film's_strain_energy_eV": 0.73, "atoms_within_3.6_Å_of_the_guest_xyz": "O 0.26 2.02 0.62; O -0.22 -1.96 1.10; O 0.19 -1.49 -1.77; O -0.67 0.55 2.45; O 0.69 1.19 -2.27; Nb -0.85 -2.53 -0.59; O -2.34 -1.11 -0.91; Nb -0.01 2.56 -1.24; O 1.65 -0.35 2.49; Nb 1.16 1.52 2.33; O -1.97 1.85 -1.43; Nb 0.65 -0.38 -3.47; Nb 1.19 -2.20 2.58"}, "hops": [{"top_eV": 0.64, "top_is": "the highest point of a pull or a band, as no saddle converged", "neighbours_at_the_top_Å": "O 2.33, O 2.56", "next_site_eV": 0.03, "neighbours_there_Å": "O 2.28, O 2.33, O 2.37, O 2.43, O 2.71", "guest_moves_Å": 0.1, "film's_largest_move_Å": 0.6}, {"top_eV": 1.1, "neighbours_at_the_top_Å": "O 2.11, O 2.27, O 2.37, O 2.54, O 2.58, Nb 2.91", "next_site_eV": 0.57, "neighbours_there_Å": "O 2.37, O 2.38, O 2.42, O 2.57, O 2.62, O 2.63", "guest_moves_Å": 5.3, "film's_largest_move_Å": 0.3, "lesser_sites_passed": 1}, {"top_eV": 1.32, "neighbours_at_the_top_Å": "O 2.10, O 2.22, O 2.27, O 2.42", "next_site_eV": 0.42, "neighbours_there_Å": "O 2.26, O 2.32, O 2.40, O 2.48, O 2.55, O 2.62", "guest_moves_Å": 3.3, "film's_largest_move_Å": 0.2}, {"top_eV": 0.8, "neighbours_at_the_top_Å": "O 2.16, O 2.24, O 2.40, O 2.44, O 2.68, O 2.69", "next_site_eV": 0.55, "neighbours_there_Å": "O 2.30, O 2.33, O 2.40, O 2.53", "guest_moves_Å": 4.0, "film's_largest_move_Å": 0.1}, {"top_eV": 1.51, "neighbours_at_the_top_Å": "O 2.13, O 2.26, O 2.32, O 2.60, O 2.65", "next_site_eV": 0.96, "neighbours_there_Å": "O 2.22, O 2.36, O 2.37, O 2.40, O 2.58, O 2.69", "guest_moves_Å": 4.4, "film's_largest_move_Å": 0.2, "lesser_sites_passed": 1}, {"top_eV": 1.42, "neighbours_at_the_top_Å": "O 2.25, O 2.33, O 2.34, O 2.45, O 2.58", "next_site_eV": 0.51, "neighbours_there_Å": "O 2.44, O 2.45, O 2.47, O 2.48", "guest_moves_Å": 6.7, "film's_largest_move_Å": 0.2, "lesser_sites_passed": 1}], "film's_bonds_changed_at_the_end": {"made": {"Nb–O": 1}}, "lasting_change_in_the_film_eV": 0.0}}, "cell 2": {"search": "152 pulls and 15 bands met 32 sites and 14 converged saddles, in 3,942 force calls, until nothing was left to try.", "barrier_eV": {"r²SCAN": 1.2, "r²SCAN+rVV10": 1.18, "PBEsol": 1.02, "HSE06": 1.27, "DD-PBE0": 1.25}, "r²SCAN": {"lowest_site": {"film's_bonds_changed": "none", "neighbours_Å": "O 2.29, O 2.32, O 2.37", "guest's_Bader_charge_e": 0.75, "cell's_moment_μB": 0, "highest_filled_level": {"over_the_film's_valence_edge_eV": 0.17, "share_on_the_guest": 0.53}, "film's_strain_energy_eV": 0.35, "atoms_within_3.6_Å_of_the_guest_xyz": "O 0.27 -2.16 0.72; O -1.14 1.43 1.43; O -1.73 -0.33 -1.59; O 0.59 1.26 -2.39; O -1.61 -1.11 2.00; O 1.44 2.45 0.96; O -0.76 3.02 -0.94; Nb -0.44 3.16 1.05; Nb -0.53 -0.32 -3.32; Nb 1.83 -2.44 1.60; O 2.96 -1.86 0.06; O 1.94 -1.01 2.79; Nb -1.62 0.50 3.15"}, "highest_top": {"distance_from_the_lowest_site_Å": 3.3, "film's_bonds_changed_since_then": "none", "neighbours_Å": "O 2.25, O 2.38, O 2.50, O 2.66", "guest's_Bader_charge_e": 0.69, "cell's_moment_μB": 0, "film's_strain_energy_eV": 0.56, "atoms_within_3.6_Å_of_the_guest_xyz": "O -2.09 -0.36 -0.78; O 1.57 1.79 -0.03; O -0.75 -2.24 0.83; O -0.53 1.49 -2.14; O 1.53 0.10 2.28; Nb 2.61 0.50 0.85; Nb -1.90 -2.23 -0.62; Nb -2.16 1.78 -1.12; O -0.38 -2.27 -1.95; O 2.90 -0.91 -0.40; O -1.21 -0.23 2.95; O -0.92 3.35 -0.37"}, "hops": [{"top_eV": 1.2, "neighbours_at_the_top_Å": "O 2.25, O 2.38, O 2.50, O 2.66", "next_site_eV": 0.46, "neighbours_there_Å": "O 2.32, O 2.33, O 2.35, O 2.42", "guest_moves_Å": 5.0, "film's_largest_move_Å": 0.2}, {"top_eV": 0.82, "neighbours_at_the_top_Å": "O 2.11, O 2.28, O 2.32, O 2.61", "next_site_eV": 0.26, "neighbours_there_Å": "O 2.33, O 2.48, O 2.55, O 2.62, O 2.62", "guest_moves_Å": 3.3, "film's_largest_move_Å": 0.2}, {"top_eV": 0.75, "neighbours_at_the_top_Å": "O 2.32, O 2.40, O 2.49, O 2.53, O 2.65", "next_site_eV": 0.41, "neighbours_there_Å": "O 2.30, O 2.31, O 2.51, O 2.52, O 2.62, O 2.66", "guest_moves_Å": 3.6, "film's_largest_move_Å": 0.2}, {"top_eV": 1.16, "neighbours_at_the_top_Å": "O 2.16, O 2.16, O 2.33, O 2.46", "next_site_eV": 0.24, "neighbours_there_Å": "O 2.24, O 2.40, O 2.42, O 2.46", "guest_moves_Å": 6.5, "film's_largest_move_Å": 0.9, "lesser_sites_passed": 2}], "film's_bonds_changed_at_the_end": {"broken": {"Nb–O": 2}, "made": {"Nb–O": 3}}, "lasting_change_in_the_film_eV": 0.16}}}, "run_times": ["further relaxations at one charge, in r²SCAN at the searches' cutoff, in our DFT code, 2 runs (106 atoms): 63 to 67 s each on one H100.", "a stretch of the search for hops, in r²SCAN at the searches' cutoff, in our DFT code, 2 runs (106 atoms): 438 to 563 s each on one H100.", "single points in r²SCAN, with the search for lower states, in our DFT code, 7 runs (105 to 106 atoms): 74 to 549 s each on 8 vCPUs (AMD EPYC 9755).", "single points in r²SCAN, then r²SCAN+rVV10, then PBEsol, with the search for lower states, in our DFT code, 6 runs (106 atoms): 138 to 166 s each on 8 vCPUs (AMD EPYC 9755).", "single points in HSE06, then DD-PBE0, with the search for lower states, in our DFT code, 6 runs (106 atoms): 15 to 21 s each on one H100.", "relaxations of the film with the guest taken out, in r²SCAN at the searches' cutoff, in our DFT code, 2 runs (105 atoms): 176 to 191 s each on 4 vCPUs (AMD EPYC 9755).", "single point with r²SCAN, then the RPA, in our DFT code, 3 runs (106 atoms): 41 to 42 s each on one H100.", "bands that could complete a lower chain, in r²SCAN at the searches' cutoff, in our DFT code (106 atoms): 20 s on one H100."]}